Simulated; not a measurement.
{"step": "Al(N(CH3)2)2(CH3)* → Al(N(CH3)2)(CH3)* + N(CH3)2*", "face": "D0₂₃-ZrAl₃(110)", "about": "Part of a network of reactions for the thermal atomic layer deposition of ZrAl3 on itself. The slab was cut from the crystal at rev-vdW-DF2's lattice (a = 4.007, c = 17.296 Å), and is 8.6 Å thick, with its lowest 57% of atoms held and Al outermost. In rev-vdW-DF2 it had the lowest surface energy of 26 endings of 5 low-index faces that aren't polar, each in its smallest cell, at chemical potentials midway between those of the film's equilibria with its two neighbouring solids. In rev-vdW-DF2's tests of this slab with Cl, CO and an adatom, a finer k-mesh than the energies' moved an energy of adsorption by up to 0.03 eV (1.9%), a wider cell (where the site was the same) by 0.01 eV (0.7%), and more held layers by 0.05 eV (3.6%), where the percentages are of those energies' mean size. The film is taken to be this form of the crystal, though it may grow in another, or be amorphous.", "method": "Plane-wave PAW DFT in our DFT code. rev-vdW-DF2 made the structures and vibrations, from starts that learned potentials proposed, and r²SCAN+rVV10, optB88-vdW and RPBE are single points on those structures. optB88-vdW is close kin to rev-vdW-DF2, so their agreement shows little, and RPBE has no dispersion, so it binds large fragments too weakly. A star marks what is adsorbed. Each fragment is alone in its cell on a clean face, where a film that grows is crowded and rough. Energies are electronic, with no zero-point energy unless they say so. The slab is Al66Zr18, with its lowest 48 atoms held, in a cell of 1.47 nm² by 25 Å, with a dipole correction. Its k-mesh is 2×2 shifted for structures and 3×3 shifted for energies, which are extrapolated from a Gaussian smearing of 0.2 eV. Each energy had a search for lower electronic states. rev-vdW-DF2's also tested for a magnet, and the other methods have spin only where it found one. Wavenumbers are with the slab held still, so by the reduced mass the stretch of a bond to one of its atoms is too low, by up to about half where that atom is much the lighter. Reactants and products are each at their lowest found, and apart, from runs that aren't among those timed here. Free molecules and solids were relaxed in rev-vdW-DF2 too, in cells and meshes of their own, and each method has one cutoff for them and the slab. Atoms count as bonded within 1.22 times the sum of their covalent radii plus 0.1 Å, and hollows of different stacking aren't told apart.", "search": "The learned potential PET-MAD began 18 scans and 40 guesses with the bonds half made, and refined the lowest, which it also tried at 24 other places. Another learned potential climbed from 32 copies of the lowest tops. DFT tried 3 of the lowest paths, and a lower one may exist. Moves between sites and conformers are taken to be faster than the step. One calculator jumped between all these structures, which is the likely cause of any warning on its trajectory's energy.", "known_errors": ["Against 15 barriers of small molecules on Ru, Rh, Ir and NiAl, derived from measurements (three are those of functionals that match molecular beams, one of them RPBE), the mean absolute error was 0.41 eV (46% of the mean size) in rev-vdW-DF2, 0.50 (55%) in r²SCAN+rVV10, 0.35 (39%) in optB88-vdW and 0.16 (18%) in RPBE. On average rev-vdW-DF2 put the 7 from the gas 0.56 eV (77%) too low, the 5 splittings on the surface 0.29 eV (31%) too low and the 3 recombinations 0.28 eV (22%) too high. In rev-vdW-DF2, 29 differences between them of over 0.2 eV (0.87 on average) were 58% off, and 86% had the right sign. So rev-vdW-DF2 missed our pass mark (0.2 eV and 25%, with differences under 50% off and 85% right in sign). RPBE met it. Trends between faces are barely tested. No measured case had a halogen, a precursor or a large ligand, or was on Mo or a silicide.", "In all 26 whole reactions that were checked against tabulated enthalpies (of metal halides, carbonyls and RuO₄), all four methods put the way from the gaseous precursor to the film too far uphill, by a mean 1.6 to 1.9 eV a molecule (47% to 57% of the mean size). Their spread doesn't show this error, and how it's shared among the steps is unknown.", "A random 162 steps were searched again on PET-MAD alone, about three times as hard and from another seed. In rev-vdW-DF2 its top was over 0.1 eV lower (about 14% of a typical barrier) in 24, and that much higher in 11. Only 10 of the lower ones were converged saddles that lead to the products, and those were at most 0.5 eV lower.", "As a test of the program alone, VASP made r²SCAN+rVV10 single points on the same structures for 1099 steps of smaller fragments without spin. Its barriers differed from our DFT code's by a mean 0.004 eV (0.6% of their mean size), and by at most 0.03."], "outcome": "The top is a saddle that was converged on DFT's forces, with a negative curvature along its mode. DFT relaxations from its two sides gave the structures before and after it. Those could stop at 0.05 eV/Å, so either may be a shelf and no true minimum.", "top_above_the_reactants_eV": {"rev-vdW-DF2": 0.6, "r²SCAN+rVV10": 0.64, "optB88-vdW": 0.63, "RPBE": 0.55, "range": "0.09 eV, 15% of their mean size (0.04 eV without RPBE)"}, "top_above_the_free_molecule_eV": {"rev-vdW-DF2": -2.21, "r²SCAN+rVV10": -2.38, "optB88-vdW": -2.21, "RPBE": -0.76, "range": "1.62 eV, 86% of their mean size (0.17 eV without RPBE)", "signs": "agree"}, "reaction_energy_eV": {"rev-vdW-DF2": -0.36, "r²SCAN+rVV10": -0.34, "optB88-vdW": -0.3, "RPBE": -0.5, "range": "0.20 eV, 53% of their mean size (0.06 eV without RPBE)", "signs": "agree"}, "rates": {"about": "By transition-state theory, at kT/h over the highest in free energy of the top and the two sides, with no tunnelling, diffusion or count of equivalent paths. Where two fragments meet, a constant is per site, and is to be multiplied by both coverages. The adsorbate's atoms vibrate harmonically on a rigid slab, with imaginary modes and those under 50 cm⁻¹ raised to that, which understates the entropy of what is loosely bound.", "°C": [200, 300, 400], "forward": {"rev-vdW-DF2_zero_point_change_to_the_top_eV": -0.05, "rev-vdW-DF2_prefactor_over_the_top_at_300_°C_per_s": "1.6e+13", "log10_rate_constant_per_s": {"rev-vdW-DF2": [7.2, 8.3, 9.1], "r²SCAN+rVV10": [6.9, 8.0, 8.8], "optB88-vdW": [6.9, 8.1, 8.9], "RPBE": [7.7, 8.7, 9.4], "range": [0.8, 0.7, 0.6], "range_without_RPBE": [0.3, 0.3, 0.3]}}, "backward": {"rev-vdW-DF2_zero_point_change_to_the_top_eV": -0.01, "rev-vdW-DF2_prefactor_over_the_top_at_300_°C_per_s": "9.1e+11", "log10_rate_constant_per_s": {"rev-vdW-DF2": [1.8, 3.6, 4.8], "r²SCAN+rVV10": [1.6, 3.4, 4.7], "optB88-vdW": [2.2, 3.9, 5.1], "RPBE": [0.8, 2.7, 4.1], "range": [1.4, 1.2, 1.0], "range_without_RPBE": [0.6, 0.5, 0.4]}}, "from_the_gas": {"about": "Of an ideal gas that is trapped at every collision, and then either leaves or takes this step, on 15 sites a nm².", "collisions_per_site_and_s_at_10_Pa": [7100.0, 6400.0, 5900.0], "log10_chance_per_collision": {"rev-vdW-DF2": [0.0, 0.0, 0.0], "r²SCAN+rVV10": [0.0, 0.0, 0.0], "optB88-vdW": [0.0, 0.0, 0.0], "RPBE": [-0.2, -0.9, -1.7], "range": [0.2, 0.9, 1.7], "range_without_RPBE": [0.0, 0.0, 0.0]}}}, "in_rev-vdW-DF2": {"apart": {"Al(N(CH3)2)2(CH3)*": "Al to 2 Al and 1 Zr; N to 1 Al (×2)", "Al(N(CH3)2)(CH3)*": "Al to 4 Al and 1 Zr; N to 1 Al", "N(CH3)2*": "N to 2 Al"}, "along_the_path": {"before": {"eV_against_the_top_on_the_structures_mesh": -0.49, "parting_Al1–N19_Å": 1.99, "bonded": "Al to 2 Al and 1 Zr; N to 1 Al (×2)"}, "top": {"eV_against_the_top_on_the_structures_mesh": 0.0, "parting_Al1–N19_Å": 2.84, "bonded": "Al to 2 Al and 1 Zr; N to 1 Al (×2)"}, "after": {"eV_against_the_top_on_the_structures_mesh": -0.75, "parting_Al1–N19_Å": 3.86, "bonded": "Al to 3 Al and 1 Zr; N to 1 Al; N to 2 Al"}}, "at_the_top": {"bonds_to_the_slab_Å": {"Al1–Al(s)": [2.76, 2.78], "Al1–Zr(s)": [2.89], "N10–Al(s)": [2.0], "N19–Al(s)": [1.9]}, "own_bonds_Å": {"Al1–C2": 1.98, "Al1–N10": 2.0, "C6–N10": 1.48, "N10–C11": 1.48, "C15–N19": 1.46, "N19–C20": 1.46}, "bader_charge_e": -1.24, "bader_charges_e": {"Al1": 1.21, "C2": -0.7, "C6": 0.29, "N10": -1.51, "C11": 0.31, "C15": 0.31, "N19": -1.39, "C20": 0.32}, "work_function_eV": {"clean": 4.21, "with_it": 3.67}, "d_band_centre_of_the_bonded_atoms_when_clean_eV": 1.24, "largest_move_of_a_slab_atom_Å": 0.15, "wavenumbers_cm-1": "159i 67 76 83 107 136 154 164 182 194 199 201 203 229 251 258 265 285 288 316 330 444 479 482 601 625 652 892 916 1024 1031 1072 1073 1098 1115 1117 1135 1173 1206 1214 1383 1387 1393 1396 1409 1410 1412 1417 1427 1435 1439 1444 1453 1460 2840 2862 2873 2893 2902 2909 2913 2934 2941 2970 2978 2981 2981 2999 3045", "structure_Å": "Al1 0.00 0.00 1.46; C2 -1.04 0.60 3.03; H3 -0.71 0.13 3.97; H4 -2.12 0.41 2.92; H5 -0.92 1.69 3.14; C6 2.21 1.39 2.55; H7 1.80 2.17 1.89; H8 1.76 1.51 3.55; H9 3.30 1.56 2.63; N10 1.92 0.05 2.01; C11 2.45 -0.96 2.96; H12 3.52 -0.77 3.15; H13 1.91 -0.93 3.92; H14 2.36 -1.96 2.53; C15 -1.59 -2.59 2.45; H16 -1.50 -2.16 3.47; H17 -2.20 -1.91 1.84; H18 -2.15 -3.54 2.56; N19 -0.27 -2.80 1.85; C20 0.50 -3.74 2.67; H21 0.67 -3.34 3.69; H22 -0.04 -4.70 2.77; H23 1.47 -3.95 2.20; Zr(s) -0.16 0.08 -1.43; Al(s) 2.39 -0.33 0.11; Al(s) 0.32 -2.40 0.09"}}, "notes": ["No barrier was sought between the gas and its adsorbed state."], "run_times": ["a search for a fragment's poses with the learned potential PET-MAD (107 atoms): 740 s on 16 vCPUs (AMD EPYC).", "a search for a step's saddles with the learned potential PET-MAD (107 atoms): 1,606 s on 16 vCPUs (Intel Xeon).", "rev-vdW-DF2 search for a saddle and its ends in our DFT code, with the learned potential PET-MAD choosing the steps (107 atoms): 2,085 s on 16 vCPUs (Intel Xeon).", "rev-vdW-DF2 relaxation of a slab in our DFT code (84 atoms): 34 s on 16 vCPUs (Intel Xeon).", "rev-vdW-DF2 single point on a slab in our DFT code, with a search for lower electronic states, 3 runs (84 to 107 atoms): 63 to 412 s each on 16 vCPUs (AMD EPYC, Intel Xeon).", "r²SCAN+rVV10 single point on a slab in our DFT code, with a search for lower electronic states, 2 runs (84 to 107 atoms): 99 to 104 s each on 16 vCPUs (AMD EPYC).", "optB88-vdW single point on a slab in our DFT code, with a search for lower electronic states, 2 runs (84 to 107 atoms): 39 to 56 s each on 16 vCPUs (AMD EPYC).", "RPBE single point on a slab in our DFT code, with a search for lower electronic states, 2 runs (84 to 107 atoms): 31 to 65 s each on 16 vCPUs (AMD EPYC, Intel Xeon).", "searches for saddles and their ends with a learned potential, and not DFT (107 atoms): 40 s on one shared H100.", "rev-vdW-DF2 force constants of an adsorbate by finite differences in our DFT code, 4 runs (107 atoms): 421 to 1,789 s each on 16 vCPUs (AMD EPYC, Intel Xeon)."]}